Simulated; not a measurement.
{"fragment": "Ru", "formula": "Ru", "face": "RuAl(100)", "about": "Part of a network of reactions for the thermal atomic layer deposition of RuAl on itself. The slab was cut from the crystal at rev-vdW-DF2's lattice (a = 2.993 Å), and is 8.8 Å thick, with its lowest 57% of atoms held and Al outermost. In rev-vdW-DF2 it had the lowest surface energy of 8 endings of 5 low-index faces that aren't polar, each in its smallest cell, at chemical potentials midway between those of the film's equilibria with its two neighbouring solids. In rev-vdW-DF2's tests of this slab with Cl, CO and an adatom, a finer k-mesh than the energies' moved an energy of adsorption by up to 0.02 eV (0.9%), a wider cell (where the site was the same) by 0.02 eV (0.9%), and more held layers by 0.02 eV (1.2%), where the percentages are of those energies' mean size.", "method": "Plane-wave PAW DFT. rev-vdW-DF2 made the structures and vibrations, from starts that learned potentials proposed, and r²SCAN+rVV10, optB88-vdW and RPBE are single points on those structures. optB88-vdW is close kin to rev-vdW-DF2, so their agreement shows little, and RPBE has no dispersion, so it binds large fragments too weakly. A star marks what is adsorbed. Each fragment is alone in its cell on a clean face, where a film that grows is crowded and rough. Energies are electronic, with no zero-point energy unless they say so. The slab is Al48Ru36, with its lowest 48 atoms held, in a cell of 1.07 nm² by 22.5 Å, with a dipole correction. Its k-mesh is 2×2 shifted for structures and 3×3 for energies, which are extrapolated from a Gaussian smearing of 0.2 eV. Each energy had a search for lower electronic states. rev-vdW-DF2's also tested for a magnet, and the other methods have spin only where it found one. Free molecules and solids were relaxed in rev-vdW-DF2 too, in cells and meshes of their own, and each method has one cutoff for them and the slab. Atoms count as bonded within 1.22 times the sum of their covalent radii plus 0.1 Å, and hollows of different stacking aren't told apart. Wavenumbers are with the slab held still, so by the reduced mass the stretch of a bond to one of its atoms is too low, by up to about half where that atom is much the lighter.", "search": "The learned potential PET-MAD relaxed 32 starts, which were made by docking it at random sites. Another learned potential relaxed 48 more starts. DFT relaxed 1 of the proposed structures.", "known_errors": ["Against 9 binding energies of H, O and small molecules on Ru, Rh and Ir, derived from measurements, the mean absolute error was 0.33 eV (29% of the mean size) in rev-vdW-DF2, 0.49 (43%) in r²SCAN+rVV10, 0.33 (29%) in optB88-vdW and 0.29 (25%) in RPBE. In rev-vdW-DF2, all of them were too strong. RPBE's error is mostly that of NH₃ and two alkanes, which it binds too weakly or not at all. In rev-vdW-DF2, 7 differences between them of over 0.2 eV (0.61 on average) were 25% off, and 100% had the right sign. So rev-vdW-DF2 missed our pass mark (0.2 eV and 25%, with differences under 50% off and 85% right in sign). Trends between faces are barely tested. No measured case had a halogen, a precursor or a large ligand, or was on Mo or a compound.", "A random 75 early fragments were searched again, about three times as hard and from another seed. In rev-vdW-DF2 that found a state over 0.1 eV lower (3% of a mean formation energy) in 6 of them, by at most 0.8 eV. The larger ones among them had had about 50 to 65 starts on PET-MAD, where later ones have 112."], "formation_energy_eV": {"reaction": "Ru(solid) → Ru*", "rev-vdW-DF2": 1.54, "r²SCAN+rVV10": 1.83, "optB88-vdW": 1.37, "RPBE": 1.11, "range": "0.72 eV, 49% of their mean size (0.46 eV without RPBE)", "signs": "agree"}, "in_rev-vdW-DF2": {"bonded": "Ru to 4 Al and 1 Ru", "bonds_to_the_slab_Å": {"Ru1–Al(s)": [2.46, 2.46, 2.46, 2.46], "Ru1–Ru(s)": [2.99]}, "bader_charge_e": -1.99, "work_function_eV": {"clean": 3.36, "with_it": 3.56}, "d_band_centre_of_the_bonded_atoms_when_clean_eV": -1.24, "largest_move_of_a_slab_atom_Å": 0.18, "wavenumbers_cm-1": "127 128 190", "structure_Å": "Ru1 0.00 0.00 1.54; Ru(s) 0.00 0.00 -1.44; Al(s) 0.39 -1.97 0.12; Al(s) -0.39 1.97 0.12; Al(s) 1.97 0.39 0.12; Al(s) -1.97 -0.39 0.12"}, "run_times": ["a search for a fragment's poses with the learned potential PET-MAD (85 atoms): 75 s on 16 vCPUs (AMD EPYC).", "relaxations with a learned potential, and not DFT (85 atoms): 3 s on one shared H100.", "rev-vdW-DF2 relaxation of a slab, 2 runs (84 to 85 atoms): 28 to 85 s each on 16 vCPUs (AMD EPYC).", "rev-vdW-DF2 single point on a slab, with a search for lower electronic states, 3 runs (84 to 85 atoms): 15 to 238 s each on 16 vCPUs (AMD EPYC).", "r²SCAN+rVV10 single point on a slab, with a search for lower electronic states, 2 runs (84 to 85 atoms): 125 to 132 s each on 16 vCPUs (AMD EPYC).", "optB88-vdW single point on a slab, with a search for lower electronic states, 2 runs (84 to 85 atoms): 25 to 53 s each on 16 vCPUs (AMD EPYC).", "RPBE single point on a slab, with a search for lower electronic states, 2 runs (84 to 85 atoms): 26 to 34 s each on 16 vCPUs (AMD EPYC).", "rev-vdW-DF2 force constants of an adsorbate by finite differences in the DFT code (85 atoms): 90 s on 16 vCPUs (AMD EPYC)."]}